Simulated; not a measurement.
{"formula": "Zn2V2O7", "space_group": "C2/c", "property": "point defect", "of": {"defect": "V on Zn's site"}, "method": {"name": "DD-RSH-CAM supercell at one k-point, with the atoms held where r²SCAN left them after a search in PBEsol, and corrected for its size", "program": "VASP 6.6.1, with our DFT code for the band gap and the permittivities, and pydefect 0.10.1 for the correction", "known_error": "This sort of defect wasn't checked systematically, but donors' levels deeper than 0.1 eV were 0.4 eV from measured ones on average, and anion vacancies' 0.2 eV."}, "notes": ["Charges from +3 to −1 were calculated, in a supercell of 88 atoms whose images lie 10.1 Å apart. There, at one mean-value k-point, away from Γ, VASP relaxed 23 defect structures with PBEsol, and then, with r²SCAN, the best at each charge that the defect held. A relaxation stops, often at its first step in the second functional, once it is predicted to gain under 4 meV more in the first or 8 meV in the second, and that gain is counted. One that runs out of steps may have up to 50 meV left. The size correction (after Kumagai and Oba) uses a static permittivity of 8.7 to 10.6 by axis.", "Where V has a partly filled d or f shell, its levels are less sure, since its structures and spins are r²SCAN's, and a hybrid too can misplace such a shell.", "Only the nearest neighbours are listed, so longer bonds may be left out.", "The remaining notes are on the crystal's structure and ground state.", "In our tests on thirteen oxides of pentavalent V, the gap in r²SCAN was from 13% narrower than the measured one to 30% wider, and more often wider."], "caution": "Some of these results are doubtful; see the notes after them.", "structure": {"cell": {"a": 7.47, "b": 8.262, "c": 10.1, "beta": 111.62}, "sites": [["Zn", "8f", 0.1773, 0.0744, 0.4791], ["V", "8f", 0.2436, 0.255, 0.7936], ["O", "4e", 0, 0.6879, 0.25], ["O", "8f", 0.1108, 0.096, 0.105], ["O", "8f", 0.2156, 0.2703, 0.3618], ["O", "8f", 0.2169, 0.4163, 0.1143]], "relaxed_in": "r²SCAN", "starting_structure": "a calculated one from the Materials Project"}, "values": {"host_band_gap_eV": 5.81, "stable_charges": [3, 2, 1, 0], "transition_levels": [{"charges": "+3/+2", "above_valence_band_eV": 0.53, "below_conduction_band_eV": 5.28}, {"charges": "+2/+1", "above_valence_band_eV": 2.32, "below_conduction_band_eV": 3.5}, {"charges": "+1/0", "above_valence_band_eV": 3.33, "below_conduction_band_eV": 2.48}]}, "ground_state": {"method": "r²SCAN", "program": "our DFT code", "energy_above_hull_meV_per_atom": 0, "magnetic_order": "none"}, "notes_on_the_results": {"notes": ["VASP then ran DD-RSH-CAM on five of the defect's structures and on the perfect cell, with the atoms held. Those are the states that were stable in r²SCAN or might become so, and the hybrid hasn't tested any other charge. The valence-band top is the perfect cell's highest level, moved by r²SCAN's step from its k-point to the true top, and the gap of 5.8 eV is DD-RSH-CAM's by our DFT code. DD-RSH-CAM's share of exact exchange falls from 100% at short range to 24% at long range, which is the inverse of the crystal's electronic permittivity, and is half way between at 0.4 Å. Where a band edge is made of d levels whose shell isn't full, DD-RSH-CAM's gap can be far too wide: by 1 to 3 eV in the monoxides from MnO to NiO (Liu et al., 2020, J. Phys.: Condens. Matter 32, 015502). In our tests it is 0.7 eV too wide in TiO₂, whose shell is empty, and in LiCoO₂, whose cobalt has no moment, it is 6.5 eV where HSE06 gives 4.2.", "As the Fermi level rises through the gap, the defect's charge goes from +3 to +2, then +1, then 0. (+3/+2) lies 0.53 eV above the valence-band top and 5.28 eV below the conduction-band bottom. (+2/+1) lies 2.32 eV above the valence-band top and 3.50 eV below the conduction-band bottom. (+1/0) lies 3.33 eV above the valence-band top and 2.48 eV below the conduction-band bottom. No negative state was found to be stable in the gap.", "Counting from the valence-band top, the study from r²SCAN's energies, in HSE06's gap of 4.0 eV, has (+3/+2) at 1.00 eV; (+2/+1) at 2.05 eV; (+1/0) at 3.12 eV. That puts (+3/+2) 3.04 eV, (+2/+1) 1.98 eV and (+1/0) 0.91 eV below HSE06's conduction-band bottom.", "At a charge of +3, it has 5 O at 1.75 to 1.93 Å, where Zn had 5 O at 1.94 to 2.09 Å. At a charge of +2, with one unpaired electron and 86% of the atoms' spin on one V, it has 5 O at 1.78 to 2.01 Å, where Zn had 5 O at 1.94 to 2.09 Å. At a charge of +1, with two unpaired electrons and 88% of the atoms' spin on one V, it has 5 O at 1.85 to 2.02 Å, where Zn had 5 O at 1.94 to 2.09 Å. At a charge of 0, with three unpaired electrons and 93% of the atoms' spin on two V, it has 5 O at 1.84 to 2.03 Å, where Zn had 5 O at 1.94 to 2.09 Å.", "At a charge of 0, DD-RSH-CAM leaves a force of 3.5 eV/Å, net of any in the perfect cell, on an atom, so that state might gain up to some tenths of an eV by relaxing."]}, "run_times": {"this_property": ["Our DFT code, r²SCAN DFPT permittivity and Born charges with their ground state (22 atoms, 48 k-points, further k-points of its own for the field's response): 16 s on 16 vCPUs (AMD EPYC).", "Our DFT code, RPA@r²SCAN dielectric matrix at one q-point with its ground state (22 atoms, 3 k-points, 1,209 empty bands, 150 eV screening cutoff): 27 s on 16 vCPUs (AMD EPYC).", "Our DFT code, DD-RSH-CAM single point (22 atoms, 30 k-points): 93 s on 16 vCPUs (AMD EPYC).", "Our DFT code, DD-RSH-CAM's screened stand-in single point with band energies (22 atoms, 30 k-points, bands at 2 k-points): 1.9 min on 16 vCPUs (AMD EPYC).", "Our DFT code, r²SCAN single point (22 atoms, 30 k-points): 11 s on 4 vCPUs (AMD EPYC).", "Our DFT code, HSE06 single point with band energies (22 atoms, 30 k-points, bands at 2 k-points): 1.9 min on 16 vCPUs (AMD EPYC).", "Our DFT code, r²SCAN single point with band energies (22 atoms, 75 k-points, bands at 4 k-points): 13 s on 4 vCPUs (AMD EPYC).", "Our DFT code, r²SCAN DFPT Γ-point phonons, permittivity and Born charges with their ground state (22 atoms, 48 k-points, further k-points of its own for the field's response): 45 s on 16 vCPUs (AMD EPYC).", "pydefect, finite-size charge corrections, 27 runs: 2 to 3 s each on 4 vCPUs, summing to 60 s.", "Its runs, timed or not, include those on the perfect crystal, and the semilocal search for the defect's structures."]}}